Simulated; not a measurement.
{"formula": "Cs2PbHgF6", "space_group": "Fm-3m", "property": "refractive index and optical absorption", "method": {"name": "r²SCAN by independent particles, moved to HSE06's gap, without excitons, local fields, phonons or spin–orbit coupling", "program": "dft", "known_error": "In our tests on 54 crystals with direct gaps over 1.2 eV, it missed the refractive index measured below the gap by 3% on average, while Abbe numbers were about a quarter too high, and absorption near the edge was often only half the measured."}, "notes": ["If p, d or f levels of Pb and Hg form a band edge, spin–orbit coupling mixes them, which can brighten a weak or forbidden transition, though not one that parity forbids.", "The onsets share the error of HSE06's gap. In our tests on 150 semiconductors to which it gave 1 to 4 eV, HSE06 missed the measured gap by 0.3 eV on average, and was up to about 1 eV too narrow in ionic ones.", "In our tests on five halides of Tl or Pb, HSE06's gap with the coupling was 0.4 to 1.0 eV narrower than the measured one.", "Coordinates of k are in the reciprocal axes of the conventional cell.", "The remaining notes are on the crystal's structure and ground state.", "Without spin–orbit coupling, the gap in r²SCAN of a halide of Tl or Pb is typically about 10% too narrow.", "With spin–orbit coupling a gap in r²SCAN is usually too narrow, so it needn't be nearer the real one than the gap without."], "caution": "Some of these results are doubtful; see the notes after them.", "values": {"refractive_index_at_long_wavelengths": 1.7, "electronic_permittivity": 2.88, "refractive_index_at_589_nm": 1.74, "abbe_number": 23, "onset_of_direct_absorption_at_1_per_μm_eV": 4.29, "onset_above_band_gap_eV": 0.79, "onset_of_direct_absorption_at_10_per_μm_eV": 4.29, "direct_absorption_at_589_nm_per_μm": 0, "efficiency_of_an_ideal_solar_cell_0.5_μm_thick_by_direct_absorption_percent": 0.0}, "structure": {"cell": {"a": 9.41}, "sites": [["Cs", "8c", 0.25, 0.25, 0.25], ["Pb", "4a", 0, 0, 0], ["Hg", "4b", 0.5, 0.5, 0.5], ["F", "24e", 0.2555, 0, 0]], "relaxed_in": "r²SCAN", "starting_structure": "a calculated one from the Open Quantum Materials Database"}, "ground_state": {"method": "r²SCAN", "program": "dft", "energy_above_hull_meV_per_atom": 3, "magnetic_order": "none"}, "notes_on_the_results": {"notes": ["Every transition is moved up by 1.03 eV, which makes the least direct gap 4.29 eV, as in HSE06. The band gap in HSE06 is 3.50 eV, and without phonons nothing is absorbed between the two.", "The transition across r²SCAN's least direct gap, at a point near k = (0.9, 0.52, 0.05), is weak: its Kane energy 2|p|²/m is 0.62 eV, as a mean over polarisations. The first transition at that point whose mean Kane energy is 1 eV or more lies 2.30 eV higher. But absorption is strong just above that gap, so the transition across the least direct gap doesn't describe the edge.", "Up to 11 eV, the mean ε₂, smoothed by 0.1 eV, has 5 peaks, of which the lowest in energy and the most prominent are 3.5 at 4.4 eV, 2.9 at 6.9 eV, 1.5 at 8.3 eV and 1.0 at 9.6 eV.", "Spin–orbit coupling, which is left out, narrows the least direct gap by 0.10 eV, and may move the onsets by as much."]}, "run_times": {"this_property": ["HSE06 single point with band energies (10 atoms, 4×4×4 k-mesh, bands at 1 k-point): 20 s on 16 vCPUs (Intel Xeon).", "r²SCAN single point with independent-particle optics (10 atoms, 5×5×5 k-mesh, 88 bands, k·p interpolation between the k-points): 15 s on 4 vCPUs (AMD EPYC).", "r²SCAN single point with independent-particle optics (10 atoms, 5×5×5 k-mesh, 1 k-point for the optics, 19 empty bands): 4 s on 4 vCPUs (AMD EPYC).", "Together these used 6.6 vCPU-minutes."]}}